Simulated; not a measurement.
{"fragment": "ZnCl2", "formula": "ZnCl2", "face": "Mo(110)", "about": "Part of a network of reactions for the thermal atomic layer deposition of Mo on itself. The slab was cut from the crystal at rev-vdW-DF2's lattice (a = 3.149 Å), and is 6.7 Å thick, with its lowest 50% of atoms held. In rev-vdW-DF2's tests of this slab with Cl, CO and an adatom, a finer k-mesh than the energies' moved an energy of adsorption by up to 0.03 eV (1.5%), a wider cell (where the site was the same) by 0.02 eV (0.8%), and more held layers by 0.02 eV (0.9%), where the percentages are of those energies' mean size. ", "method": "Plane-wave PAW DFT. rev-vdW-DF2 made the structures and vibrations, from starts that learned potentials proposed, and r²SCAN+rVV10, optB88-vdW and RPBE are single points on those structures. optB88-vdW is close kin to rev-vdW-DF2, so their agreement shows little, and RPBE has no dispersion, so it binds large fragments too weakly. A star marks what is adsorbed. Each fragment is alone in its cell on a clean face, where a film that grows is crowded and rough. Energies are electronic, with no zero-point energy unless they say so. The slab is Mo64, with its lowest 32 atoms held, in a cell of 1.12 nm² by 22.5 Å, with a dipole correction. Its k-mesh is 2×2 shifted for structures and 3×3 for energies, which are extrapolated from a Gaussian smearing of 0.2 eV. Each energy had a search for lower electronic states. rev-vdW-DF2's also tested for a magnet, and the other methods have spin only where it found one. Free molecules and solids were relaxed in rev-vdW-DF2 too, in cells and meshes of their own, and each method has one cutoff for them and the slab. Atoms count as bonded within 1.22 times the sum of their covalent radii plus 0.1 Å, and hollows of different stacking aren't told apart. Wavenumbers are with the slab held still, so by the reduced mass the stretch of a bond to one of its atoms is too low, by up to about half where that atom is much the lighter.", "search": "The learned potential PET-MAD relaxed 112 starts, which were made by docking it at random sites. Another learned potential relaxed 144 more starts. DFT relaxed 3 of the proposed structures.", "known_errors": ["Against 9 binding energies of H, O and small molecules on Ru, Rh and Ir, derived from measurements, the mean absolute error was 0.33 eV (29% of the mean size) in rev-vdW-DF2, 0.49 (43%) in r²SCAN+rVV10, 0.33 (29%) in optB88-vdW and 0.29 (25%) in RPBE. In rev-vdW-DF2, all of them were too strong. RPBE's error is mostly that of NH₃ and two alkanes, which it binds too weakly or not at all. In rev-vdW-DF2, 7 differences between them of over 0.2 eV (0.61 on average) were 25% off, and 100% had the right sign. So rev-vdW-DF2 missed our pass mark (0.2 eV and 25%, with differences under 50% off and 85% right in sign). Trends between faces are barely tested. No measured case had a halogen, a precursor or a large ligand, or was on Mo or a compound.", "In all 26 whole reactions that were checked against tabulated enthalpies (of metal halides, carbonyls and RuO₄), all four methods put the way from the gaseous precursor to the film too far uphill, by a mean 1.6 to 1.9 eV a molecule (47% to 57% of the mean size). Their spread doesn't show this error, and how it's shared among the steps is unknown.", "A random 75 early fragments were searched again, about three times as hard and from another seed. In rev-vdW-DF2 that found a state over 0.1 eV lower (3% of a mean formation energy) in 6 of them, by at most 0.8 eV. The larger ones among them had had about 50 to 65 starts on PET-MAD, where later ones have 112."], "first_starts_that_became_something_else_on_PET-MAD": {"Zn* + 2 Cl*": 86, "ZnCl* + Cl*": 26}, "outcome": "No minimum was found in which it stays whole. In rev-vdW-DF2 the lowest of its starts relaxed to Zn* + 2 Cl*.", "run_times": ["a search for a fragment's poses with the learned potential PET-MAD (67 atoms): 196 s on 16 vCPUs (AMD EPYC).", "relaxations with a learned potential, and not DFT (67 atoms): 23 s on one shared H100.", "rev-vdW-DF2 relaxation of a slab, 4 runs (64 to 67 atoms): 29 to 132 s each on 16 vCPUs (AMD EPYC).", "rev-vdW-DF2 single point on a slab, with a search for lower electronic states, 2 runs (64 atoms): 19 to 242 s each on 16 vCPUs (AMD EPYC).", "r²SCAN+rVV10 single point on a slab, with a search for lower electronic states (64 atoms): 123 s on 16 vCPUs (AMD EPYC).", "optB88-vdW single point on a slab, with a search for lower electronic states (64 atoms): 37 s on 16 vCPUs (AMD EPYC).", "RPBE single point on a slab, with a search for lower electronic states (64 atoms): 32 s on 16 vCPUs (AMD EPYC)."]}